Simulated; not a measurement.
{"formula": "C13H8BrNOS", "space_group": "P2_1", "property": "band gap under pressure", "method": {"name": "r²SCAN+rVV10, from cells of slightly less and more volume with the shape and atoms relaxed, at 0 K", "program": "dft", "known_error": "In our tests of r²SCAN on nine mostly stiff crystals without moments, the gap's dE/d ln V was on average 1.0 eV from the measured one and its dE/dP 7 meV per GPa, though a soft crystal's error per GPa can be many times that."}, "notes": ["Its molecules, chains or layers are only weakly bound to one another, so the modulus, and any slope per GPa, is rough.", "The remaining notes are on the crystal's structure and ground state.", "In a crystal of molecules, the gap in r²SCAN+rVV10 was typically 35 to 45% narrower than by G₀W₀ in our tests."], "caution": "Some of these results are doubtful; see the notes after them.", "values": {"gap_slope_with_pressure_meV_per_GPa": -69.3, "gap_slope_with_log_volume_eV": 0.74, "least_direct_gap_slope_with_log_volume_eV": 1.07, "hydrostatic_bulk_modulus_GPa": 10.7}, "structure": {"cell": {"a": 7.44, "b": 3.908, "c": 19.058, "beta": 94.67}, "sites": [["C", "2a", 0.021, 0.02, 0.0945], ["C", "2a", 0.0473, 0.3678, 0.3557], ["C", "2a", 0.0573, 0.2064, 0.421], ["C", "2a", 0.0781, 0.3665, 0.7713], ["C", "2a", 0.0996, 0.809, 0.2126], ["C", "2a", 0.1472, 0.887, 0.1447], ["C", "2a", 0.1541, 0.5751, 0.8875], ["C", "2a", 0.2056, 0.5, 0.8209], ["C", "2a", 0.2049, 0.4945, 0.3303], ["C", "2a", 0.2216, 0.1629, 0.4606], ["C", "2a", 0.2379, 0.6905, 0.2662], ["C", "2a", 0.3684, 0.4323, 0.3695], ["C", "2a", 0.3814, 0.2648, 0.4335], ["H", "2a", 0.0653, 0.6068, 0.5596], ["H", "2a", 0.0589, 0.0801, 0.0423], ["H", "2a", 0.082, 0.8879, 0.674], ["H", "2a", 0.1179, 0.3249, 0.7187], ["H", "2a", 0.2254, 0.0461, 0.5122], ["H", "2a", 0.2841, 0.8411, 0.1315], ["H", "2a", 0.3422, 0.5455, 0.8075], ["H", "2a", 0.5113, 0.2136, 0.4613], ["O", "2a", 0.3326, 0.3104, 0.6394], ["N", "2a", 0.4063, 0.769, 0.2594], ["S", "2a", 0.4528, 0.064, 0.6803], ["Br", "2a", 0.3296, 0.759, 0.9548]], "relaxed_in": "r²SCAN+rVV10", "starting_structure": "a measured one from the Crystallography Open Database"}, "ground_state": {"method": "r²SCAN+rVV10", "program": "dft", "energy_above_hull_meV_per_atom": 317, "band_gap_eV": 2.48, "magnetic_order": "none"}, "notes_on_the_results": {"notes": ["With 2% less and more volume (steps of 0.02 in ln V), and the shape and atoms relaxed, the pressure changes by +0.23 and −0.20 GPa, which is a bulk modulus of 10.7 GPa. Each 1% of volume changes a by 0.14%, b by 0.50% and c by 0.37%, and the angles too.", "The r²SCAN+rVV10 gap changes by −15 meV when squeezed and by +15 meV when stretched, so dE/d ln V is 0.74 eV and dE/dP is −69.3 meV per GPa.", "The least direct gap changes by −22 meV when squeezed and by +21 meV when stretched, so its dE/d ln V is 1.07 eV and its dE/dP is −99.4 meV per GPa.", "A slope of under 1 eV in the volume is within the method's error, so even its sign is unsure."]}, "run_times": {"this_property": ["r²SCAN+rVV10 relaxation in a fixed cell, 9 runs (50 atoms, 80 k-points): from 39 s (1 step) to 3.0 min (9 steps) on 16 vCPUs (Intel Xeon), summing to 15 min.", "r²SCAN+rVV10 single point with band energies, 3 runs (50 atoms, 18 k-points, bands at 39 k-points): 28 to 41 s each on 16 vCPUs (Intel Xeon), summing to 98 s.", "Together these used 4.4 vCPU-hours."]}}